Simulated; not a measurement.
{"formula": "Hf2ZrNi2Pd2P4", "space_group": "Pm", "property": "electric field gradients and quadrupole couplings", "method": {"name": "r²SCAN", "program": "our DFT code", "known_error": "In our tests on 74 crystals, 83 quadrupole couplings of various elements lay typically 10% from the measured ones, and within 25% four times in five, though small ones can be far off."}, "notes": ["The gradients are for atoms at rest. Vzz is the tensor's principal value of largest size. A coupling is the size of eQVzz/h, for the isotope's tabulated quadrupole moment Q (Stone, IAEA, INDC(NDS)-0833, 2021). A site's number counts its element's sites in the structure's order.", "Spin–orbit coupling is left out, which can move the gradients at and beside Hf. In our tests it moved some heavy elements' by next to nothing, and Bi's in Bi₂Se₃ by over half."], "caution": "Some of these results are doubtful; see the notes after them.", "values": {"sites": {"Hf1": {"Vzz_1e21_V_per_m2": -9.54, "asymmetry": 0.24, "Vzz_axis": "at 20° to its shortest bond (to P)", "isotope": "177Hf", "quadrupole_coupling_size_MHz": 777, "highest_NQR_line_MHz": 166}, "Hf2": {"Vzz_1e21_V_per_m2": 13.8, "asymmetry": 0.48, "Vzz_axis": "at 56° to its shortest bond (to P)", "isotope": "177Hf", "quadrupole_coupling_size_MHz": 1127, "highest_NQR_line_MHz": 236}, "Zr": {"Vzz_1e21_V_per_m2": -2.59, "asymmetry": 0.57, "isotope": "91Zr", "quadrupole_coupling_size_MHz": 11.0, "highest_NQR_line_MHz": 3.13}, "Ni1": {"Vzz_1e21_V_per_m2": -2.21, "asymmetry": 0.31, "isotope": "61Ni", "quadrupole_coupling_size_MHz": 8.67, "highest_NQR_line_MHz": 4.4}, "Ni2": {"Vzz_1e21_V_per_m2": 3.74, "asymmetry": 0.01, "isotope": "61Ni", "quadrupole_coupling_size_MHz": 14.7, "highest_NQR_line_MHz": 7.33}, "Pd1": {"Vzz_1e21_V_per_m2": null}, "Pd2": {"Vzz_1e21_V_per_m2": null}, "P1": {"Vzz_1e21_V_per_m2": -5.63, "asymmetry": 0.73}, "P2": {"Vzz_1e21_V_per_m2": -0.85, "asymmetry": 0.86}, "P3": {"Vzz_1e21_V_per_m2": 3.33, "asymmetry": 0.05}, "P4": {"Vzz_1e21_V_per_m2": 4.79, "asymmetry": 0.19}}}, "structure": {"cell": {"a": 6.408, "b": 3.742, "c": 7.154, "beta": 91.22}, "sites": [["Hf", "1a", 0, 0, 0], ["Hf", "1b", 0.4489, 0.5, 0.5287], ["Zr", "1a", 0.5057, 0, 0.1506], ["Ni", "1a", 0.6108, 0, 0.78], ["Ni", "1b", 0.348, 0.5, 0.8936], ["Pd", "1a", 0.1202, 0, 0.4101], ["Pd", "1b", 0.8247, 0.5, 0.2789], ["P", "1a", 0.2423, 0, 0.7293], ["P", "1a", 0.7282, 0, 0.4816], ["P", "1b", 0.2179, 0.5, 0.1964], ["P", "1b", 0.7139, 0.5, 0.937]], "relaxed_in": "r²SCAN", "starting_structure": "a calculated one from the Open Quantum Materials Database"}, "ground_state": {"method": "r²SCAN", "program": "our DFT code", "energy_above_hull_meV_per_atom": 46, "magnetic_order": "none"}, "notes_on_the_results": {"notes": ["In 10²¹ V/m², Vzz comes out as −4.49 (asymmetry 0.51) at Pd1 and +2.43 (asymmetry 0.48) at Pd2. That isn't given as a value, since it's what is left of large parts that cancel, on which our codes have disagreed.", "The gradient at Ni1 and Ni2 is less sure than the known error says. In our repeats of gradients over 0.3 × 10²¹ V/m² that passed our other checks, our DFT code's and VASP's sizes differed by over a quarter at 17 of 48 sites of Ni and 12 of 44 of Ir, against 4% of all others.", "At Zr, Ni1, Ni2, P1, P2, P3 and P4, a coarser mesh of k-points may change the gradient by up to a quarter, or by 0.04 × 10²¹ V/m² where it is small.", "Where the asymmetry is near 1, Vzz's sign and axis say little."]}, "run_times": {"this_property": ["Our DFT code, r²SCAN single point with electric field gradients, 2 runs (11 atoms): 26 s (512 k-points) and 43 s (1,092 k-points) on 16 vCPUs (AMD EPYC)."]}}